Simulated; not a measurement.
{"formula": "Sr2CrNbO6", "space_group": "Fm-3m", "property": "band gap and magnetic moments under pressure", "method": {"name": "r²SCAN+U (U = 1 eV on Cr), from cells of slightly less and more volume with the shape and atoms relaxed, at 0 K", "program": "dft", "known_error": "In our tests of r²SCAN on nine mostly stiff crystals without moments, the gap's dE/d ln V was on average 1.0 eV from the measured one and its dE/dP 7 meV per GPa, though a soft crystal's error per GPa can be many times that, and those tests say nothing of a magnet's slopes."}, "notes": ["The remaining notes are on the crystal's structure and ground state.", "In our tests on oxides, the gap in r²SCAN with a U missed measured ones by 0.5 eV on average, and was about as often too wide as too narrow.", "r²SCAN+U can choose the wrong magnetic order, or give one to a crystal that really has none."], "structure": {"cell": {"a": 7.889}, "sites": [["Sr", "8c", 0.25, 0.25, 0.25], ["Cr", "4a", 0, 0, 0], ["Nb", "4b", 0.5, 0.5, 0.5], ["O", "24e", 0.2496, 0, 0]], "relaxed_in": "r²SCAN+U (U = 1 eV on Cr)", "starting_structure": "a calculated one from the Materials Project"}, "values": {"gap_slope_with_pressure_meV_per_GPa": -22.4, "gap_slope_with_log_volume_eV": 4.03, "least_direct_gap_slope_with_log_volume_eV": 3.44, "log_moment_slope_with_log_volume": 0.23, "hydrostatic_bulk_modulus_GPa": 180}, "ground_state": {"method": "r²SCAN+U", "program": "dft", "energy_above_hull_meV_per_atom": 0, "band_gap_eV": 2.11, "magnetic_order": "antiferromagnetic"}, "notes_on_the_results": {"notes": ["With 2% less and more volume (steps of 0.02 in ln V), and the shape and atoms relaxed, in the same magnetic order, the pressure changes by +3.76 and −3.44 GPa, which is a bulk modulus of 180 GPa.", "The r²SCAN+U gap changes by −82 meV when squeezed and by +79 meV when stretched, so dE/d ln V is 4.03 eV and dE/dP is −22.4 meV per GPa.", "The least direct gap changes by −70 meV when squeezed and by +68 meV when stretched, so its dE/d ln V is 3.44 eV and its dE/dP is −19.1 meV per GPa.", "The integral of the spin density's size, which is 0.31 μB per atom, changes by −0.47% when squeezed and by +0.47% when stretched, so d ln m/d ln V is 0.23."]}, "run_times": {"this_property": ["r²SCAN+U relaxation in a fixed cell, 5 runs (20 atoms, 150 k-points, spin-polarised): from 12 s (1 step) to 23 s (3 steps) on 16 vCPUs (AMD EPYC), summing to 96 s.", "r²SCAN+U single point with band energies, 3 runs (20 atoms, 150 k-points, bands at 28 k-points, spin-polarised): 14 to 19 s each on 16 vCPUs (AMD EPYC), summing to 51 s.", "Together these used 39 vCPU-minutes."]}}